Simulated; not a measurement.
{"formula": "Cu3SiO4", "space_group": "I-42m", "property": "lattice thermal conductivity", "of": {"temperature_K": 300}, "method": {"name": "harmonic phonons by finite displacements in r²SCAN", "program": "Our DFT code for the forces and phonopy 4.13 for the interpolation, with our own scripts for the force constants and sums", "known_error": "In our tests of r²SCAN, 11 of 136 crystals with a measured structure had an imaginary mode, and in 7 crystals whose lowest mode was at 20i to 73i cm⁻¹, VASP's lay within 9 cm⁻¹ of it."}, "notes": ["The electrons are smeared by 0.15 eV, which weakens any anomaly that comes from the Fermi surface.", "The k-points can move a metal's low modes far: in our tests a denser mesh raised one by half in one metal, and made a large imaginary one real in another.", "The spectrum is that of this magnetic state, and weak moments that the real metal lacks could hide an instability.", "The remaining notes are on the crystal's structure and ground state.", "r²SCAN binds monovalent Cu in oxides too weakly against divalent Cu and the metal, by about 0.1 eV for each Cu atom in our test against measurement. So it makes Cu₂O unstable against CuO and Cu, though the real one is stable.", "Without a U, r²SCAN can turn an insulating oxide or halide with moments into a metal.", "r²SCAN can give a metal moments that are too large, or that the real one lacks, and can choose the wrong order."], "caution": "Some of these results are doubtful; see the notes after them.", "values": {"conductivity_W_per_m_K": null}, "structure": {"cell": {"a": 4.44, "c": 8.912}, "sites": [["Cu", "2a", 0, 0, 0], ["Cu", "4d", 0, 0.5, 0.25], ["Si", "2b", 0, 0, 0.5], ["O", "8i", 0.2137, 0.2137, 0.3947]], "relaxed_in": "r²SCAN", "starting_structure": "a calculated one from the Open Quantum Materials Database"}, "ground_state": {"method": "r²SCAN", "program": "our DFT code", "energy_above_hull_meV_per_atom": 144, "magnetic_order": "ferromagnetic", "kind_of_order_is_decided_in_this_method": false}, "notes_on_the_results": {"notes": ["No conductivity was calculated, since the Boltzmann equation needs every phonon to be real.", "The imaginary modes weren't calculated again with more k-points, although too few can make one where the bands are steep.", "There are imaginary modes at 4 of the 4 wavevectors that were calculated. The lowest calculated mode is 147i cm⁻¹ at Γ. It has 45% of its kinetic energy on O, 40% on Cu and 15% on Si, and moves the atoms mostly along c. O moves furthest. So in r²SCAN the crystal would distort at 0 K, but that functional can invent such a mode in a magnetic metal. In our test it gave a stable ferromagnet (hcp Co) a mode of about 250i cm⁻¹ in two codes, where PBEsol has a real one at 266 cm⁻¹.", "The remaining notes are on the crystal's structure and ground state.", "The magnetic order is undecided, since the lowest states are too close to rank with confidence.", "The Cu ions lie on a symmetry axis and, by a rough count from the net moment, may have their d level partly filled, and no run started from a Jahn–Teller distortion that alternates from ion to ion. So r²SCAN could have missed a gap that needs such a distortion, or an order of the orbitals or charges."]}, "run_times": {"this_property": ["Our DFT code, r²SCAN single point (8 atoms, 1,024 k-points, spin-polarised): 53 s on 4 vCPUs (AMD EPYC).", "Our DFT code, r²SCAN single point, 34 runs (spin-polarised): from 33 s to 2.1 min (both of those: 8 atoms, 1,024 k-points) on 16 vCPUs, summing to 41 min.", "phonopy, phonon spectrum and thermal properties from given force constants (8 atoms): 2 s on 4 vCPUs (AMD EPYC).", "phonopy, phonon density of states from given force constants (8 atoms): 2 s on 4 vCPUs (AMD EPYC).", "Together these used 11 vCPU-hours."]}}